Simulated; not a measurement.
{"material": "amorphous Y₆₅Sr₃₀Al₅ oxide", "family": "amorphous high-κ oxides", "design": {"base": "Y", "second": "Al", "second_percent": 5, "third": "Sr", "third_percent": 30, "fourth": null, "fourth_percent": 0, "nitrogen": 0}, "nominal_atomic_percent": {"Al": 2.13, "O": 57.45, "Sr": 12.77, "Y": 27.66}, "method": "One cell of this glass, which learned potentials quenched from the melt and DFT then relaxed. One cell's values scatter about the glass's. Springs kept the hot anions from pairing. So fast a quench leaves more disorder than a real glass has, and the composition may really crystallise or unmix. VASP then calculated the cells in r²SCAN+rVV10 at one k-point, without spin. A cell counts as relaxed if no force is over 0.15 eV/Å. A learned potential proposes how the ions follow a strain or a field, and directions in which it slides are pinned. That can leave one cell's modulus a fifth too high. The moduli are Voigt's averages, an upper bound. Neighbours are counted within 1.32 times the cation's usual distance to its three nearest anions, and their means are over the cations. The mean bond length averages each kind of bond's median. The formation energy is from the elements' crystals and molecules, whose runs had their own cutoff and k-meshes, with no correction. The electrons' responses are plain r²SCAN's. The spectrum is of independent electrons on a finer mesh, with the empty bands raised by HSE06's shift. Tauc's line is fitted where α is 30,000 to 200,000 per cm, and no gap is given where it ends well below the cells' lowest transitions. The index is at 633 nm, from ε∞ in a finite field, with that spectrum's dispersion.", "check_against_measurements": {"summary": "Against measurements on dense films and bulk glasses of oxides and oxynitrides, this method's mean error, and its root-mean-square error in a change, were: density 1% low and 5% (45 cases); Young's modulus 18% low and 21% (29 cases); index 1% high and 3% (34 cases); dielectric constant κ 3% low and 37% (76 cases); Tauc gap 13% low and 23% (31 cases, and 1 with no value). Over amorphous materials of all sorts, they were 1% high and 2% for 50 bond lengths, and 1% high and 13% for 53 coordination numbers. No formation energy or thermal conductivity was compared.", "properties": {"density": {"bar": "met", "least_change_taken_as_resolved": "12%"}, "Young's modulus": {"bar": "missed, with an error in a change of 21% (23% among films), against a bar of 11% and 64% for predicting no change", "least_change_taken_as_resolved": "26%"}, "refractive index": {"bar": "missed, with an error in a change of 4.1% among films, against a bar of 3.5% and 19% for predicting no change", "least_change_taken_as_resolved": "7%"}, "dielectric constant κ": {"bar": "missed, with an error in a change of 37% (45% among films), against a bar of 15% and 90% for predicting no change", "least_change_taken_as_resolved": "57%"}, "Tauc gap": {"bar": "missed, with an error in a change of 23%, against a bar of 9% and 39% for predicting no change", "least_change_taken_as_resolved": "26%"}, "mean bond length": {"bar": "missed, with an error in a change of 2.7% among films, against a bar of 2% and 22% for predicting no change", "least_change_taken_as_resolved": "4%"}, "mean coordination number": {"bar": "missed, with an error in a change of 13% (15% among films), against a bar of 10% and 69% for predicting no change", "least_change_taken_as_resolved": "17%"}}}, "atoms_in_the_cell": {"Al": 2, "O": 58, "Sr": 13, "Y": 28}, "density_g_per_cm3": 4.736, "youngs_modulus_gpa": 85.138, "mean_coordination": 5.744, "mean_bond_length_angstrom": 2.333, "formation_energy_ev_per_atom": -3.54, "static_dielectric_constant": 15.834, "refractive_index": 1.91, "tauc_gap_ev": 4.691, "bulk_modulus_gpa": 78.912, "shear_modulus_gpa": 32.245, "electronic_dielectric_constant": 3.541, "hse06_gap_between_levels_at_gamma_ev": 4.534, "failures": [], "structure_from_the_learned_potential": {"cubic_cell_side_angstrom": 11.751, "positions_angstrom": {"Al": [[8.095, 1.022, 10.829], [1.555, 5.349, 1.849]], "O": [[9.827, 3.173, 6.978], [6.397, 11.679, 3.157], [8.909, 8.516, 9.336], [0.625, 0.824, 0.998], [7.807, 11.581, 6.228], [5.559, 8.93, 4.684], [0.959, 2.276, 3.629], [11.588, 1.66, 9.669], [4.812, 2.802, 0.008], [2.305, 6.059, 7.753], [2.178, 5.774, 3.466], [2.238, 3.76, 1.502], [9.29, 1.678, 0.28], [4.107, 5.304, 10.257], [7.425, 2.445, 10.133], [11.534, 5.264, 1.924], [6.868, 3.378, 5.455], [0.247, 8.132, 6.689], [4.788, 3.716, 2.799], [2.652, 7.876, 5.294], [3.582, 0.397, 1.374], [11.735, 8.461, 1.176], [4.65, 3.368, 7.99], [9.473, 4.973, 11.032], [6.614, 5.113, 11.555], [8.42, 8.805, 6.123], [9.292, 10.97, 3.481], [8.252, 5.877, 5.184], [10.047, 3.181, 3.883], [10.375, 7.643, 3.862], [0.043, 6.336, 10.05], [7.378, 2.358, 2.239], [10.566, 10.541, 7.65], [11.217, 5.325, 5.476], [3.319, 9.052, 2.619], [2.042, 3.817, 5.809], [6.45, 10.024, 9.122], [1.16, 10.588, 4.007], [6.619, 7.866, 11.058], [8.167, 5.237, 2.255], [3.033, 1.035, 9.165], [6.959, 11.744, 0.031], [9.121, 7.725, 0.354], [4.604, 7.706, 7.765], [0.592, 10.579, 10.238], [7.512, 9.016, 2.221], [9.384, 6.01, 7.985], [2.143, 10.568, 6.949], [0.306, 1.028, 6.593], [4.309, 9.984, 11.13], [8.878, 11.6, 9.8], [5.015, 5.784, 5.274], [9.524, 10.634, 0.603], [6.635, 5.437, 8.393], [2.216, 6.328, 0.57], [5.35, 6.336, 2.235], [2.523, 8.306, 9.664], [3.596, 1.328, 4.113]], "Sr": [[5.221, 10.076, 1.574], [11.299, 8.658, 9.103], [5.126, 0.152, 10.075], [9.87, 1.1, 7.956], [8.193, 1.678, 4.698], [3.659, 10.45, 4.785], [1.07, 8.277, 3.312], [2.511, 1.936, 11.461], [6.507, 7.47, 6.351], [3.311, 1.914, 6.817], [10.839, 4.288, 9.12], [2.08, 9.437, 0.109], [11.251, 2.784, 1.833]], "Y": [[11.579, 2.975, 5.468], [4.386, 4.882, 0.784], [8.239, 0.27, 1.864], [7.189, 6.999, 1.266], [8.105, 4.48, 6.867], [6.451, 4.711, 3.863], [10.004, 7.273, 6.144], [4.193, 7.367, 3.787], [4.993, 8.497, 9.794], [1.204, 0.163, 8.645], [4.418, 5.402, 7.422], [9.897, 5.405, 3.632], [7.468, 10.131, 4.489], [8.039, 9.628, 11.001], [2.536, 8.413, 7.417], [8.31, 10.185, 7.831], [8.07, 3.72, 0.557], [1.85, 0.459, 2.779], [9.801, 9.114, 2.173], [1.473, 5.975, 5.719], [5.195, 1.647, 2.22], [5.69, 3.783, 9.851], [10.936, 6.59, 0.245], [8.148, 6.439, 9.831], [10.964, 0.153, 11.253], [2.829, 3.446, 3.773], [2.202, 6.265, 10.047], [0.156, 10.62, 5.931]]}}, "structure_relaxed_by_dft": {"cubic_cell_side_angstrom": 11.736, "positions_angstrom": {"Al": [[8.091, 1.035, 10.819], [1.574, 5.326, 1.849]], "O": [[9.782, 3.181, 6.939], [6.423, 11.676, 3.168], [8.881, 8.523, 9.329], [0.63, 0.802, 0.986], [7.793, 11.573, 6.213], [5.556, 8.914, 4.631], [0.961, 2.248, 3.628], [11.583, 1.701, 9.647], [4.805, 2.776, 11.712], [2.285, 6.064, 7.769], [2.198, 5.748, 3.465], [2.221, 3.721, 1.496], [9.292, 1.681, 0.287], [4.104, 5.292, 10.197], [7.459, 2.469, 10.109], [11.54, 5.256, 1.931], [6.836, 3.366, 5.432], [0.222, 8.153, 6.689], [4.78, 3.708, 2.773], [2.643, 7.866, 5.302], [3.579, 0.388, 1.329], [11.728, 8.428, 1.157], [4.748, 3.377, 7.957], [9.461, 4.97, 11.009], [6.591, 5.099, 11.563], [8.401, 8.796, 6.126], [9.306, 10.941, 3.484], [8.229, 5.857, 5.178], [10.037, 3.176, 3.866], [10.343, 7.63, 3.847], [0.043, 6.34, 10.048], [7.371, 2.369, 2.242], [10.516, 10.532, 7.665], [11.228, 5.319, 5.469], [3.28, 9.036, 2.637], [2.068, 3.773, 5.816], [6.421, 10.052, 9.147], [1.13, 10.559, 4.008], [6.614, 7.833, 11.02], [8.171, 5.24, 2.251], [3.047, 1.062, 9.12], [6.957, 0.026, 0.053], [9.1, 7.71, 0.342], [4.587, 7.734, 7.742], [0.618, 10.615, 10.186], [7.507, 9.036, 2.164], [9.358, 5.997, 7.959], [2.097, 10.552, 6.948], [0.212, 1.007, 6.561], [4.335, 9.922, 11.192], [8.866, 11.591, 9.793], [4.994, 5.77, 5.288], [9.528, 10.622, 0.589], [6.618, 5.483, 8.388], [2.3, 6.273, 0.578], [5.352, 6.327, 2.243], [2.524, 8.305, 9.674], [3.607, 1.294, 4.069]], "Sr": [[5.213, 10.037, 1.65], [11.272, 8.685, 9.112], [5.065, 0.157, 10.192], [9.829, 1.117, 7.945], [8.181, 1.685, 4.684], [3.599, 10.382, 4.808], [1.045, 8.248, 3.319], [2.487, 1.94, 11.433], [6.485, 7.463, 6.329], [3.51, 1.894, 6.78], [10.816, 4.321, 9.062], [2.074, 9.471, 0.112], [11.262, 2.776, 1.826]], "Y": [[11.569, 2.952, 5.459], [4.384, 4.873, 0.776], [8.255, 0.272, 1.871], [7.177, 6.985, 1.25], [8.042, 4.465, 6.866], [6.446, 4.71, 3.843], [9.983, 7.251, 6.139], [4.167, 7.33, 3.784], [4.984, 8.492, 9.783], [1.198, 0.219, 8.578], [4.414, 5.424, 7.474], [9.89, 5.392, 3.634], [7.473, 10.119, 4.486], [7.996, 9.635, 11.003], [2.497, 8.405, 7.428], [8.277, 10.181, 7.839], [8.077, 3.716, 0.561], [1.849, 0.434, 2.769], [9.795, 9.096, 2.149], [1.507, 5.933, 5.72], [5.204, 1.638, 2.198], [5.701, 3.77, 9.851], [10.902, 6.558, 0.249], [8.138, 6.453, 9.82], [10.951, 0.168, 11.212], [2.832, 3.407, 3.768], [2.196, 6.264, 10.052], [0.095, 10.572, 5.923]]}}, "run_times": ["melt and quench on the learned potential PET-MAD-S 1.6 (with VASP's single points, to correct its pressure), 6 runs (99 to 101 atoms): 7,538 to 12,493 s each on 4 vCPUs (AMD EPYC).", "r²SCAN+rVV10 relaxation in VASP, 6 runs (99 to 101 atoms): 244 to 1,392 s each on 16 vCPUs (AMD EPYC, Intel Xeon).", "r²SCAN response to a field in VASP, 4 runs (101 atoms): 1,128 to 3,658 s each on 16 vCPUs (AMD EPYC, Intel Xeon).", "r²SCAN+rVV10 force constants in VASP, 4 runs (101 atoms): 710 to 1,153 s each on 16 vCPUs (AMD EPYC, Intel Xeon).", "r²SCAN+rVV10 elastic constants in VASP, 6 runs (99 to 101 atoms): 841 to 1,656 s each on 16 vCPUs (AMD EPYC, Intel Xeon).", "HSE06 levels in VASP, 4 runs (101 atoms): 158 to 619 s each on 16 vCPUs (AMD EPYC, Intel Xeon).", "r²SCAN optical spectrum in VASP, 4 runs (101 atoms): 887 to 1,346 s each on 16 vCPUs (AMD EPYC, Intel Xeon)."]}